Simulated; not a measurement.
{"material": "amorphous Al₂Be₂O₅ on GaN", "family": "amorphous insulators on GaN and silicon carbide", "design": {"channel": "GaN", "host": "Al", "guest": "Be", "share": 0.5, "nitrogen": 0}, "what": "one periodic stack of amorphous Al₂Be₂O₅ and GaN(0001), with two interfaces", "formula": "Al32Be32Ga120H18N120O89", "method": "Quenched from the melt with the learned potential PET-MAD, and partly relaxed in r²SCAN with the channel's inner planes held. The barriers use this stack's line-up, HSE06 edges for the channel, and dielectric-dependent PBE0 edges for the vibrating glass. The channel is two mirrored halves, whose backs are capped with hydrogen and face each other across a gap.", "check_against_measurements": {"summary": "Barriers for holes were compared with 18 photoemission values from three groups, mostly of simple oxides on GaN. A change of insulator within one group's values was 0.63 eV off, against 1.03 eV for predicting no change, but among the metal oxides alone it was hardly better than predicting no change. Barriers for electrons failed the same check (1.6 eV off, no better than no change), and oxynitrides, the interface's own dipole and the other properties are unchecked.", "properties": {"barrier for holes": {"bar": "missed, with an error in a change of 0.63 eV, where 0.5 was allowed and predicting no change gives 1.03", "least_change_taken_as_resolved": "0.65 eV"}}, "failed": {"barrier for electrons": "an error in a change of 1.63 eV, against a bar of 0.50 and 1.60 for predicting no change"}}, "known_limit": "Against 12 measured cases on GaN and SiC, ten of this method's conduction edges were within about 0.8 eV, as often high as low. MgO's was about 3 eV too low, and that of an oxide of Al and Ti 1.5 eV too high. So a change in the barrier for electrons between insulators was no better than predicting none.", "caveats": ["By our own rule, a cell is partly crystallised if its cations' strongest Bragg peak is over half a perfect crystal's. Glassy ones have 0.15 to 0.4 of it, and some lie between.", "The hybrid's gaps of these glasses can miss those of real films by about 2 eV either way. Silica's is 9.9 eV against a measured 8.9 (Afanas'ev and Stesmans, 2000), and MgO's barriers on GaN are 2.3 eV for holes and 0.1 for electrons, against a measured 1.2 and 2.8 (Supardan and colleagues, 2019)."], "against_photoemission": "This very pair wasn't compared. In the check's Al₂O₃ on GaN, the insulator's conduction edge over the channel's valence edge is 0.13 eV above the median of 3 series of measurements (whose values span 0.8 eV), and the barrier for holes is within 0.1 eV of the median of 2 series of measurements (whose values span 0.8 eV). In the check's Al₀.₆₄Ti₀.₃₆O₁.₆₈ on GaN, the insulator's conduction edge over the channel's valence edge is 1.55 eV above one group's measured value, and the barrier for holes is 0.66 eV above one group's measured value. This design may miss by another amount.", "quench_ps": 14.7, "partly_crystallised": false, "strongest_bragg_peak_of_the_cations": 0.179, "barriers_ev": {"electrons": 2.721, "holes": 1.788}, "r2scan_gap_at_one_k_point_ev": 2.266, "largest_force_left_ev_angstrom": 0.041, "structure_from_learned_potential": {"lattice_angstrom": [[9.567, 5.524, 0.0], [-9.567, 5.524, 0.0], [0.0, 0.0, 45.508]], "sites_fractional": [["Ga", 0.9975, 0.5019, 0.6159], ["Ga", 0.1665, 0.8339, 0.6168], ["Ga", 0.0048, 0.0036, 0.6182], ["Ga", 0.1693, 0.3361, 0.6158], ["Ga", 0.3339, 0.6669, 0.6134], ["Ga", 0.3412, 0.1781, 0.617], ["Ga", 0.5036, 0.5063, 0.6129], ["Ga", 0.6721, 0.8365, 0.6155], ["Ga", 0.497, 0.0014, 0.6179], ["Ga", 0.6623, 0.3314, 0.6166], ["Ga", 0.8337, 0.6715, 0.6156], ["Ga", 0.8346, 0.1696, 0.6176], ["N", 0.1644, 0.667, 0.6018], ["N", 0.3311, 0.0035, 0.6032], ["N", 0.169, 0.1684, 0.6034], ["N", 0.3339, 0.5015, 0.6005], ["N", 0.5034, 0.8376, 0.603], ["N", 0.5048, 0.3397, 0.6005], ["N", 0.671, 0.6718, 0.6004], ["N", 0.839, 0.0063, 0.6035], ["N", 0.6659, 0.1646, 0.603], ["N", 0.83, 0.5009, 0.6027], ["N", 0.0034, 0.838, 0.6025], ["N", 0.0, 0.3361, 0.603], ["Ga", 0.1657, 0.6667, 0.559], ["Ga", 0.333, 0.0005, 0.56], ["Ga", 0.1671, 0.1664, 0.5599], ["Ga", 0.3331, 0.4998, 0.5584], ["Ga", 0.5011, 0.8348, 0.5596], ["Ga", 0.5008, 0.3337, 0.5586], ["Ga", 0.6676, 0.6673, 0.5584], ["Ga", 0.8347, 0.0013, 0.56], ["Ga", 0.6665, 0.166, 0.5599], ["Ga", 0.8322, 0.4998, 0.5596], ["Ga", 0.0009, 0.8344, 0.5596], ["Ga", 0.9998, 0.3336, 0.5597], ["N", 0.0, 0.5, 0.5454], ["N", 0.1667, 0.8333, 0.5454], ["N", 0.0, 0.0, 0.5454], ["N", 0.1667, 0.3333, 0.5454], ["N", 0.3333, 0.6667, 0.5454], ["N", 0.3333, 0.1667, 0.5454], ["N", 0.5, 0.5, 0.5454], ["N", 0.6667, 0.8333, 0.5454], ["N", 0.5, 0.0, 0.5454], ["N", 0.6667, 0.3333, 0.5454], ["N", 0.8333, 0.6667, 0.5454], ["N", 0.8333, 0.1667, 0.5454], ["Ga", 0.0, 0.5, 0.5024], ["Ga", 0.1667, 0.8333, 0.5024], ["Ga", 0.0, 0.0, 0.5024], ["Ga", 0.1667, 0.3333, 0.5024], ["Ga", 0.3333, 0.6667, 0.5024], ["Ga", 0.3333, 0.1667, 0.5024], ["Ga", 0.5, 0.5, 0.5024], ["Ga", 0.6667, 0.8333, 0.5024], ["Ga", 0.5, 0.0, 0.5024], ["Ga", 0.6667, 0.3333, 0.5024], ["Ga", 0.8333, 0.6667, 0.5024], ["Ga", 0.8333, 0.1667, 0.5024], ["N", 0.1667, 0.6667, 0.4883], ["N", 0.3333, 1.0, 0.4883], ["N", 0.1667, 0.1667, 0.4883], ["N", 0.3333, 0.5, 0.4883], ["N", 0.5, 0.8333, 0.4883], ["N", 0.5, 0.3333, 0.4883], ["N", 0.6667, 0.6667, 0.4883], ["N", 0.8333, 1.0, 0.4883], ["N", 0.6667, 0.1667, 0.4883], ["N", 0.8333, 0.5, 0.4883], ["N", 0.0, 0.8333, 0.4883], ["N", 1.0, 0.3333, 0.4883], ["Ga", 0.1667, 0.6667, 0.4453], ["Ga", 0.3333, 1.0, 0.4453], ["Ga", 0.1667, 0.1667, 0.4453], ["Ga", 0.3333, 0.5, 0.4453], ["Ga", 0.5, 0.8333, 0.4453], ["Ga", 0.5, 0.3333, 0.4453], ["Ga", 0.6667, 0.6667, 0.4453], ["Ga", 0.8333, 1.0, 0.4453], ["Ga", 0.6667, 0.1667, 0.4453], ["Ga", 0.8333, 0.5, 0.4453], ["Ga", 0.0, 0.8333, 0.4453], ["Ga", 1.0, 0.3333, 0.4453], ["N", 0.0, 0.5, 0.4313], ["N", 0.1667, 0.8333, 0.4313], ["N", 0.0, 0.0, 0.4313], ["N", 0.1667, 0.3333, 0.4313], ["N", 0.3333, 0.6667, 0.4313], ["N", 0.3333, 0.1667, 0.4313], ["N", 0.5, 0.5, 0.4313], ["N", 0.6667, 0.8333, 0.4313], ["N", 0.5, 0.0, 0.4313], ["N", 0.6667, 0.3333, 0.4313], ["N", 0.8333, 0.6667, 0.4313], ["N", 0.8333, 0.1667, 0.4313], ["Ga", 0.0, 0.5, 0.3883], ["Ga", 0.1667, 0.8333, 0.3883], ["Ga", 0.0, 0.0, 0.3883], ["Ga", 0.1667, 0.3333, 0.3883], ["Ga", 0.3333, 0.6667, 0.3883], ["Ga", 0.3333, 0.1667, 0.3883], ["Ga", 0.5, 0.5, 0.3883], ["Ga", 0.6667, 0.8333, 0.3883], ["Ga", 0.5, 0.0, 0.3883], ["Ga", 0.6667, 0.3333, 0.3883], ["Ga", 0.8333, 0.6667, 0.3883], ["Ga", 0.8333, 0.1667, 0.3883], ["N", 0.1667, 0.6667, 0.3742], ["N", 0.3333, 1.0, 0.3742], ["N", 0.1667, 0.1667, 0.3742], ["N", 0.3333, 0.5, 0.3742], ["N", 0.5, 0.8333, 0.3742], ["N", 0.5, 0.3333, 0.3742], ["N", 0.6667, 0.6667, 0.3742], ["N", 0.8333, 1.0, 0.3742], ["N", 0.6667, 0.1667, 0.3742], ["N", 0.8333, 0.5, 0.3742], ["N", 0.0, 0.8333, 0.3742], ["N", 1.0, 0.3333, 0.3742], ["H", 0.3333, 1.0, 0.3518], ["H", 0.1667, 0.1667, 0.3518], ["H", 0.3333, 0.5, 0.3518], ["H", 0.5, 0.8333, 0.3518], ["H", 0.6667, 0.6667, 0.3518], ["H", 0.6667, 0.1667, 0.3518], ["H", 0.8333, 0.5, 0.3518], ["H", 0.0, 0.8333, 0.3518], ["H", 1.0, 0.3333, 0.3518], ["Ga", 0.9925, 0.4914, 0.0015], ["Ga", 0.1623, 0.8296, 0.0031], ["Ga", 0.0022, 0.9935, 0.0032], ["Ga", 0.1602, 0.3322, 0.0001], ["Ga", 0.3232, 0.663, 0.9976], ["Ga", 0.3368, 0.16, 0.9981], ["Ga", 0.4886, 0.4932, 0.9973], ["Ga", 0.6693, 0.8336, 0.0015], ["Ga", 0.4991, 0.9926, 0.9974], ["Ga", 0.6639, 0.3248, 0.9966], ["Ga", 0.8313, 0.6613, 0.0019], ["Ga", 0.837, 0.1628, 0.0037], ["N", 0.1597, 0.6597, 0.0147], ["N", 0.3359, 0.9957, 0.0138], ["N", 0.1713, 0.1668, 0.0125], ["N", 0.3295, 0.5002, 0.0131], ["N", 0.4959, 0.8267, 0.0126], ["N", 0.5003, 0.3322, 0.0116], ["N", 0.6588, 0.6594, 0.0122], ["N", 0.8347, 0.9943, 0.0166], ["N", 0.6642, 0.1603, 0.0127], ["N", 0.8242, 0.4901, 0.0141], ["N", 0.9966, 0.8272, 0.0172], ["N", 0.9996, 0.3312, 0.0169], ["Ga", 0.1661, 0.6653, 0.0572], ["Ga", 0.3345, 0.0001, 0.0568], ["Ga", 0.1682, 0.1675, 0.0565], ["Ga", 0.3333, 0.5009, 0.0563], ["Ga", 0.4987, 0.8326, 0.0563], ["Ga", 0.5008, 0.3338, 0.0557], ["Ga", 0.6651, 0.6653, 0.0564], ["Ga", 0.8335, 0.9991, 0.0584], ["Ga", 0.6656, 0.1661, 0.0564], ["Ga", 0.8318, 0.4979, 0.0569], ["Ga", 0.9996, 0.8325, 0.0587], ["Ga", 0.0008, 0.3337, 0.0584], ["N", 0.0, 0.5, 0.0711], ["N", 0.1667, 0.8333, 0.0711], ["N", 0.0, 0.0, 0.0711], ["N", 0.1667, 0.3333, 0.0711], ["N", 0.3333, 0.6667, 0.0711], ["N", 0.3333, 0.1667, 0.0711], ["N", 0.5, 0.5, 0.0711], ["N", 0.6667, 0.8333, 0.0711], ["N", 0.5, 0.0, 0.0711], ["N", 0.6667, 0.3333, 0.0711], ["N", 0.8333, 0.6667, 0.0711], ["N", 0.8333, 0.1667, 0.0711], ["Ga", 0.0, 0.5, 0.1141], ["Ga", 0.1667, 0.8333, 0.1141], ["Ga", 0.0, 0.0, 0.1141], ["Ga", 0.1667, 0.3333, 0.1141], ["Ga", 0.3333, 0.6667, 0.1141], ["Ga", 0.3333, 0.1667, 0.1141], ["Ga", 0.5, 0.5, 0.1141], ["Ga", 0.6667, 0.8333, 0.1141], ["Ga", 0.5, 0.0, 0.1141], ["Ga", 0.6667, 0.3333, 0.1141], ["Ga", 0.8333, 0.6667, 0.1141], ["Ga", 0.8333, 0.1667, 0.1141], ["N", 0.1667, 0.6667, 0.1282], ["N", 0.3333, 1.0, 0.1282], ["N", 0.1667, 0.1667, 0.1282], ["N", 0.3333, 0.5, 0.1282], ["N", 0.5, 0.8333, 0.1282], ["N", 0.5, 0.3333, 0.1282], ["N", 0.6667, 0.6667, 0.1282], ["N", 0.8333, 1.0, 0.1282], ["N", 0.6667, 0.1667, 0.1282], ["N", 0.8333, 0.5, 0.1282], ["N", 0.0, 0.8333, 0.1282], ["N", 1.0, 0.3333, 0.1282], ["Ga", 0.1667, 0.6667, 0.1712], ["Ga", 0.3333, 1.0, 0.1712], ["Ga", 0.1667, 0.1667, 0.1712], ["Ga", 0.3333, 0.5, 0.1712], ["Ga", 0.5, 0.8333, 0.1712], ["Ga", 0.5, 0.3333, 0.1712], ["Ga", 0.6667, 0.6667, 0.1712], ["Ga", 0.8333, 1.0, 0.1712], ["Ga", 0.6667, 0.1667, 0.1712], ["Ga", 0.8333, 0.5, 0.1712], ["Ga", 0.0, 0.8333, 0.1712], ["Ga", 1.0, 0.3333, 0.1712], ["N", 0.0, 0.5, 0.1853], ["N", 0.1667, 0.8333, 0.1853], ["N", 0.0, 0.0, 0.1853], ["N", 0.1667, 0.3333, 0.1853], ["N", 0.3333, 0.6667, 0.1853], ["N", 0.3333, 0.1667, 0.1853], ["N", 0.5, 0.5, 0.1853], ["N", 0.6667, 0.8333, 0.1853], ["N", 0.5, 0.0, 0.1853], ["N", 0.6667, 0.3333, 0.1853], ["N", 0.8333, 0.6667, 0.1853], ["N", 0.8333, 0.1667, 0.1853], ["Ga", 0.0, 0.5, 0.2283], ["Ga", 0.1667, 0.8333, 0.2283], ["Ga", 0.0, 0.0, 0.2283], ["Ga", 0.1667, 0.3333, 0.2283], ["Ga", 0.3333, 0.6667, 0.2283], ["Ga", 0.3333, 0.1667, 0.2283], ["Ga", 0.5, 0.5, 0.2283], ["Ga", 0.6667, 0.8333, 0.2283], ["Ga", 0.5, 0.0, 0.2283], ["Ga", 0.6667, 0.3333, 0.2283], ["Ga", 0.8333, 0.6667, 0.2283], ["Ga", 0.8333, 0.1667, 0.2283], ["N", 0.1667, 0.6667, 0.2423], ["N", 0.3333, 1.0, 0.2423], ["N", 0.1667, 0.1667, 0.2423], ["N", 0.3333, 0.5, 0.2423], ["N", 0.5, 0.8333, 0.2423], ["N", 0.5, 0.3333, 0.2423], ["N", 0.6667, 0.6667, 0.2423], ["N", 0.8333, 1.0, 0.2423], ["N", 0.6667, 0.1667, 0.2423], ["N", 0.8333, 0.5, 0.2423], ["N", 0.0, 0.8333, 0.2423], ["N", 1.0, 0.3333, 0.2423], ["H", 0.3333, 1.0, 0.2648], ["H", 0.1667, 0.1667, 0.2648], ["H", 0.3333, 0.5, 0.2648], ["H", 0.5, 0.8333, 0.2648], ["H", 0.6667, 0.6667, 0.2648], ["H", 0.6667, 0.1667, 0.2648], ["H", 0.8333, 0.5, 0.2648], ["H", 0.0, 0.8333, 0.2648], ["H", 1.0, 0.3333, 0.2648], ["O", 0.1408, 0.2635, 0.7555], ["Be", 0.4597, 0.3859, 0.67], ["O", 0.3762, 0.1505, 0.9587], ["O", 0.0432, 0.257, 0.8788], ["Be", 0.5519, 0.4084, 0.7691], ["Be", 0.2747, 0.3651, 0.9436], ["Be", 0.3063, 0.3547, 0.8334], ["O", 0.3989, 0.8434, 0.8912], ["O", 0.0932, 0.9344, 0.7158], ["Al", 0.9289, 0.8982, 0.8961], ["O", 0.0062, 0.1756, 0.7021], ["O", 0.2857, 0.539, 0.8966], ["O", 0.6417, 0.4108, 0.7973], ["Be", 0.5588, 0.9788, 0.8841], ["O", 0.8362, 0.8487, 0.7046], ["O", 0.3275, 0.9688, 0.7433], ["Al", 0.146, 0.1818, 0.8867], ["O", 0.1542, 0.3623, 0.9599], ["Be", 0.5656, 0.8732, 0.9466], ["O", 0.2607, 0.4803, 0.8432], ["Be", 0.7991, 0.4592, 0.7909], ["O", 0.6984, 0.888, 0.9616], ["O", 0.911, 0.0336, 0.913], ["Be", 0.3141, 0.1689, 0.9302], ["O", 0.6607, 0.2911, 0.9542], ["Be", 0.9252, 0.5016, 0.7279], ["O", 0.9729, 0.7877, 0.9162], ["Be", 0.4692, 0.7153, 0.769], ["Al", 0.0815, 0.0609, 0.6938], ["Al", 0.3697, 0.149, 0.8683], ["Be", 0.8449, 0.8365, 0.6683], ["O", 0.7357, 0.0387, 0.7088], ["Al", 0.9302, 0.7855, 0.7254], ["O", 0.0012, 0.8656, 0.8207], ["O", 0.159, 0.0205, 0.7717], ["Al", 0.8521, 0.1572, 0.8908], ["Al", 0.6029, 0.4191, 0.8356], ["O", 0.0364, 0.5203, 0.8715], ["O", 0.1392, 0.826, 0.9632], ["O", 0.3347, 0.7721, 0.707], ["O", 0.4622, 0.1658, 0.7042], ["O", 0.8966, 0.7898, 0.763], ["O", 0.8999, 0.1641, 0.9664], ["O", 0.0933, 0.5599, 0.7345], ["O", 0.8479, 0.5217, 0.9148], ["Al", 0.0941, 0.3194, 0.7896], ["O", 0.716, 0.6985, 0.812], ["O", 0.9735, 0.2556, 0.817], ["O", 0.1929, 0.3614, 0.6551], ["Be", 0.3977, 0.2618, 0.7154], ["O", 0.2354, 0.7143, 0.8343], ["Be", 0.4885, 0.1677, 0.6708], ["O", 0.1563, 0.6883, 0.9165], ["Be", 0.1778, 0.7277, 0.949], ["O", 0.6558, 0.2946, 0.657], ["O", 0.5664, 0.696, 0.7013], ["O", 0.6143, 0.5554, 0.7544], ["Be", 0.9933, 0.3139, 0.9508], ["O", 0.9323, 0.6396, 0.7093], ["Al", 0.4976, 0.55, 0.7259], ["Be", 0.5819, 0.1312, 0.781], ["O", 0.8303, 0.3457, 0.7102], ["O", 0.7007, 0.9784, 0.8822], ["Be", 0.662, 0.5724, 0.8877], ["Al", 0.8714, 0.0102, 0.9503], ["Al", 0.5127, 0.1302, 0.9352], ["O", 0.5005, 0.4996, 0.894], ["O", 0.8449, 0.1965, 0.659], ["Al", 0.1358, 0.4393, 0.8734], ["O", 0.9563, 0.4994, 0.6574], ["Al", 0.0055, 0.6453, 0.8965], ["Be", 0.5842, 0.6735, 0.6689], ["O", 0.7278, 0.5565, 0.858], ["O", 0.896, 0.2823, 0.9201], ["Be", 0.4639, 0.0838, 0.7303], ["Al", 0.3408, 0.8674, 0.8568], ["Al", 0.0658, 0.5907, 0.7709], ["O", 0.2876, 0.2498, 0.8611], ["Be", 0.1839, 0.3154, 0.6907], ["Be", 0.0006, 0.8222, 0.9526], ["O", 0.3237, 0.6642, 0.6539], ["O", 0.7083, 0.6568, 0.9176], ["Al", 0.3106, 0.8901, 0.7778], ["Al", 0.9861, 0.6641, 0.6722], ["Be", 0.0151, 0.2207, 0.7365], ["Al", 0.8455, 0.7338, 0.8403], ["O", 0.2892, 0.6895, 0.9585], ["O", 0.9054, 0.2281, 0.7543], ["Al", 0.6865, 0.8602, 0.7181], ["Be", 0.2602, 0.5134, 0.6676], ["O", 0.6024, 0.1355, 0.7483], ["Al", 0.3272, 0.8178, 0.672], ["Al", 0.5345, 0.5965, 0.9277], ["Be", 0.5592, 0.6429, 0.8242], ["Al", 0.8275, 0.3806, 0.936], ["O", 0.8985, 0.4778, 0.8185], ["O", 0.437, 0.4729, 0.9556], ["O", 0.4406, 0.0367, 0.7973], ["O", 0.5123, 0.5276, 0.6532], ["O", 0.8654, 0.7058, 0.6561], ["Al", 0.7646, 0.1891, 0.7326], ["Be", 0.0389, 0.8666, 0.7869], ["Al", 0.8431, 0.2845, 0.8262], ["O", 0.2393, 0.4732, 0.6998], ["Be", 0.6771, 0.843, 0.8681], ["O", 0.5008, 0.7367, 0.9277], ["Be", 0.8607, 0.1213, 0.6866], ["O", 0.2407, 0.2121, 0.7009], ["Be", 0.1041, 0.921, 0.8493], ["O", 0.4505, 0.9902, 0.6578], ["O", 0.5164, 0.9957, 0.8502], ["Al", 0.7181, 0.7183, 0.7736], ["O", 0.2682, 0.9774, 0.8519], ["O", 0.7921, 0.2433, 0.8631], ["O", 0.6982, 0.8141, 0.6547], ["O", 0.465, 0.6457, 0.8001], ["O", 0.0046, 0.7253, 0.8604], ["O", 0.1433, 0.506, 0.7909], ["O", 0.3827, 0.1278, 0.9064], ["O", 0.0791, 0.0062, 0.8757], ["O", 0.9608, 0.4377, 0.9628], ["Be", 0.8287, 0.6432, 0.9306], ["Al", 0.2644, 0.6097, 0.7236], ["Be", 0.545, 0.0833, 0.8236], ["O", 0.4024, 0.2347, 0.6547], ["O", 0.2365, 0.2907, 0.8041], ["O", 0.5148, 0.9842, 0.9553], ["O", 0.4143, 0.2842, 0.755], ["Be", 0.1969, 0.979, 0.7417], ["O", 0.864, 0.6766, 0.9631], ["Al", 0.2481, 0.2066, 0.7725], ["O", 0.807, 0.8226, 0.8677], ["O", 0.9876, 0.9572, 0.9629], ["O", 0.4812, 0.4154, 0.703], ["Al", 0.0438, 0.6108, 0.8395], ["O", 0.5433, 0.7149, 0.855], ["O", 0.6848, 0.1883, 0.8069], ["Al", 0.326, 0.6971, 0.9166], ["O", 0.2319, 0.2407, 0.9217], ["O", 0.357, 0.7622, 0.7787], ["Al", 0.818, 0.336, 0.672], ["O", 0.5471, 0.2541, 0.8542], ["O", 0.4747, 0.4693, 0.8354], ["O", 0.157, 0.7903, 0.6583], ["Be", 0.6466, 0.2119, 0.8732], ["Al", 0.4152, 0.5482, 0.8681], ["O", 0.9912, 0.9879, 0.6596], ["O", 0.8818, 0.5017, 0.7625], ["O", 0.1213, 0.7685, 0.7819], ["O", 0.6436, 0.8124, 0.7559], ["O", 0.6068, 0.129, 0.9025], ["Al", 0.3021, 0.6282, 0.8093], ["O", 0.3867, 0.5929, 0.7456]]}, "structure_after_r2scan": {"lattice_angstrom": [[9.567, 5.524, 0.0], [-9.567, 5.524, 0.0], [0.0, 0.0, 45.508]], "sites_fractional": [["Ga", 0.9981, 0.5025, 0.6161], ["Ga", 0.1669, 0.8345, 0.617], ["Ga", 0.0051, 0.0039, 0.6184], ["Ga", 0.1697, 0.3365, 0.6161], ["Ga", 0.3339, 0.6668, 0.6137], ["Ga", 0.3417, 0.1784, 0.6171], ["Ga", 0.5041, 0.5067, 0.6132], ["Ga", 0.6725, 0.8367, 0.6157], ["Ga", 0.4972, 0.0016, 0.6182], ["Ga", 0.663, 0.3318, 0.6167], ["Ga", 0.8342, 0.6717, 0.6159], ["Ga", 0.8349, 0.1699, 0.6178], ["N", 0.1649, 0.6677, 0.6019], ["N", 0.3317, 0.0039, 0.6032], ["N", 0.1694, 0.1688, 0.6035], ["N", 0.3344, 0.5019, 0.6006], ["N", 0.5036, 0.8377, 0.6031], ["N", 0.5055, 0.3402, 0.6006], ["N", 0.6718, 0.6721, 0.6005], ["N", 0.8395, 0.0066, 0.6035], ["N", 0.6661, 0.1648, 0.6031], ["N", 0.8307, 0.5014, 0.6028], ["N", 0.0038, 0.8384, 0.6026], ["N", 0.0005, 0.3367, 0.6031], ["Ga", 0.1657, 0.6668, 0.5592], ["Ga", 0.3329, 0.0006, 0.5601], ["Ga", 0.1671, 0.1664, 0.5601], ["Ga", 0.3332, 0.4998, 0.5585], ["Ga", 0.5012, 0.8349, 0.5598], ["Ga", 0.501, 0.3339, 0.5587], ["Ga", 0.6677, 0.6673, 0.5586], ["Ga", 0.8348, 0.0015, 0.5601], ["Ga", 0.6664, 0.166, 0.56], ["Ga", 0.8322, 0.5, 0.5597], ["Ga", 0.001, 0.8345, 0.5598], ["Ga", 0.9999, 0.3337, 0.5598], ["N", 0.0, 0.5, 0.5454], ["N", 0.1667, 0.8333, 0.5454], ["N", 0.0, 0.0, 0.5454], ["N", 0.1667, 0.3333, 0.5454], ["N", 0.3333, 0.6667, 0.5454], ["N", 0.3333, 0.1667, 0.5454], ["N", 0.5, 0.5, 0.5454], ["N", 0.6667, 0.8333, 0.5454], ["N", 0.5, 0.0, 0.5454], ["N", 0.6667, 0.3333, 0.5454], ["N", 0.8333, 0.6667, 0.5454], ["N", 0.8333, 0.1667, 0.5454], ["Ga", 0.0, 0.5, 0.5024], ["Ga", 0.1667, 0.8333, 0.5024], ["Ga", 0.0, 0.0, 0.5024], ["Ga", 0.1667, 0.3333, 0.5024], ["Ga", 0.3333, 0.6667, 0.5024], ["Ga", 0.3333, 0.1667, 0.5024], ["Ga", 0.5, 0.5, 0.5024], ["Ga", 0.6667, 0.8333, 0.5024], ["Ga", 0.5, 0.0, 0.5024], ["Ga", 0.6667, 0.3333, 0.5024], ["Ga", 0.8333, 0.6667, 0.5024], ["Ga", 0.8333, 0.1667, 0.5024], ["N", 0.1667, 0.6667, 0.4883], ["N", 0.3333, 1.0, 0.4883], ["N", 0.1667, 0.1667, 0.4883], ["N", 0.3333, 0.5, 0.4883], ["N", 0.5, 0.8333, 0.4883], ["N", 0.5, 0.3333, 0.4883], ["N", 0.6667, 0.6667, 0.4883], ["N", 0.8333, 1.0, 0.4883], ["N", 0.6667, 0.1667, 0.4883], ["N", 0.8333, 0.5, 0.4883], ["N", 0.0, 0.8333, 0.4883], ["N", 1.0, 0.3333, 0.4883], ["Ga", 0.1667, 0.6667, 0.4453], ["Ga", 0.3333, 1.0, 0.4453], ["Ga", 0.1667, 0.1667, 0.4453], ["Ga", 0.3333, 0.5, 0.4453], ["Ga", 0.5, 0.8333, 0.4453], ["Ga", 0.5, 0.3333, 0.4453], ["Ga", 0.6667, 0.6667, 0.4453], ["Ga", 0.8333, 1.0, 0.4453], ["Ga", 0.6667, 0.1667, 0.4453], ["Ga", 0.8333, 0.5, 0.4453], ["Ga", 0.0, 0.8333, 0.4453], ["Ga", 1.0, 0.3333, 0.4453], ["N", 0.0, 0.5, 0.4313], ["N", 0.1667, 0.8333, 0.4313], ["N", 0.0, 0.0, 0.4313], ["N", 0.1667, 0.3333, 0.4313], ["N", 0.3333, 0.6667, 0.4313], ["N", 0.3333, 0.1667, 0.4313], ["N", 0.5, 0.5, 0.4313], ["N", 0.6667, 0.8333, 0.4313], ["N", 0.5, 0.0, 0.4313], ["N", 0.6667, 0.3333, 0.4313], ["N", 0.8333, 0.6667, 0.4313], ["N", 0.8333, 0.1667, 0.4313], ["Ga", 0.0, 0.5, 0.3883], ["Ga", 0.1667, 0.8333, 0.3883], ["Ga", 0.0, 0.0, 0.3883], ["Ga", 0.1667, 0.3333, 0.3883], ["Ga", 0.3333, 0.6667, 0.3883], ["Ga", 0.3333, 0.1667, 0.3883], ["Ga", 0.5, 0.5, 0.3883], ["Ga", 0.6667, 0.8333, 0.3883], ["Ga", 0.5, 0.0, 0.3883], ["Ga", 0.6667, 0.3333, 0.3883], ["Ga", 0.8333, 0.6667, 0.3883], ["Ga", 0.8333, 0.1667, 0.3883], ["N", 0.1667, 0.6667, 0.3742], ["N", 0.3333, 1.0, 0.3742], ["N", 0.1667, 0.1667, 0.3742], ["N", 0.3333, 0.5, 0.3742], ["N", 0.5, 0.8333, 0.3742], ["N", 0.5, 0.3333, 0.3742], ["N", 0.6667, 0.6667, 0.3742], ["N", 0.8333, 1.0, 0.3742], ["N", 0.6667, 0.1667, 0.3742], ["N", 0.8333, 0.5, 0.3742], ["N", 0.0, 0.8333, 0.3742], ["N", 1.0, 0.3333, 0.3742], ["H", 0.3333, 1.0, 0.3518], ["H", 0.1667, 0.1667, 0.3518], ["H", 0.3333, 0.5, 0.3518], ["H", 0.5, 0.8333, 0.3518], ["H", 0.6667, 0.6667, 0.3518], ["H", 0.6667, 0.1667, 0.3518], ["H", 0.8333, 0.5, 0.3518], ["H", 0.0, 0.8333, 0.3518], ["H", 1.0, 0.3333, 0.3518], ["Ga", 0.9927, 0.4927, 0.0014], ["Ga", 0.163, 0.8313, 0.003], ["Ga", 0.0023, 0.9947, 0.0033], ["Ga", 0.1607, 0.3338, 0.0001], ["Ga", 0.3237, 0.6646, 0.9975], ["Ga", 0.3373, 0.1616, 0.9981], ["Ga", 0.4889, 0.4944, 0.9974], ["Ga", 0.6699, 0.8356, 0.0015], ["Ga", 0.4996, 0.9944, 0.9974], ["Ga", 0.6647, 0.3266, 0.9966], ["Ga", 0.8323, 0.6628, 0.0018], ["Ga", 0.8375, 0.1642, 0.0036], ["N", 0.1601, 0.6612, 0.0146], ["N", 0.3366, 0.9973, 0.0139], ["N", 0.1717, 0.168, 0.0125], ["N", 0.33, 0.5015, 0.0132], ["N", 0.4966, 0.8284, 0.0127], ["N", 0.501, 0.3336, 0.0118], ["N", 0.6598, 0.6612, 0.0121], ["N", 0.8353, 0.9959, 0.0167], ["N", 0.6649, 0.1619, 0.0128], ["N", 0.8247, 0.4914, 0.0142], ["N", 0.9973, 0.8285, 0.0172], ["N", 0.0001, 0.3325, 0.0169], ["Ga", 0.166, 0.6654, 0.0571], ["Ga", 0.3346, 0.0003, 0.0567], ["Ga", 0.1684, 0.1678, 0.0564], ["Ga", 0.3332, 0.501, 0.0562], ["Ga", 0.4987, 0.8327, 0.0562], ["Ga", 0.5009, 0.334, 0.0557], ["Ga", 0.6651, 0.6654, 0.0563], ["Ga", 0.8336, 0.9994, 0.0584], ["Ga", 0.6656, 0.1663, 0.0563], ["Ga", 0.8318, 0.498, 0.0568], ["Ga", 0.9997, 0.8326, 0.0586], ["Ga", 0.0008, 0.3338, 0.0583], ["N", 0.0, 0.5, 0.0711], ["N", 0.1667, 0.8333, 0.0711], ["N", 0.0, 0.0, 0.0711], ["N", 0.1667, 0.3333, 0.0711], ["N", 0.3333, 0.6667, 0.0711], ["N", 0.3333, 0.1667, 0.0711], ["N", 0.5, 0.5, 0.0711], ["N", 0.6667, 0.8333, 0.0711], ["N", 0.5, 0.0, 0.0711], ["N", 0.6667, 0.3333, 0.0711], ["N", 0.8333, 0.6667, 0.0711], ["N", 0.8333, 0.1667, 0.0711], ["Ga", 0.0, 0.5, 0.1141], ["Ga", 0.1667, 0.8333, 0.1141], ["Ga", 0.0, 0.0, 0.1141], ["Ga", 0.1667, 0.3333, 0.1141], ["Ga", 0.3333, 0.6667, 0.1141], ["Ga", 0.3333, 0.1667, 0.1141], ["Ga", 0.5, 0.5, 0.1141], ["Ga", 0.6667, 0.8333, 0.1141], ["Ga", 0.5, 0.0, 0.1141], ["Ga", 0.6667, 0.3333, 0.1141], ["Ga", 0.8333, 0.6667, 0.1141], ["Ga", 0.8333, 0.1667, 0.1141], ["N", 0.1667, 0.6667, 0.1282], ["N", 0.3333, 1.0, 0.1282], ["N", 0.1667, 0.1667, 0.1282], ["N", 0.3333, 0.5, 0.1282], ["N", 0.5, 0.8333, 0.1282], ["N", 0.5, 0.3333, 0.1282], ["N", 0.6667, 0.6667, 0.1282], ["N", 0.8333, 1.0, 0.1282], ["N", 0.6667, 0.1667, 0.1282], ["N", 0.8333, 0.5, 0.1282], ["N", 0.0, 0.8333, 0.1282], ["N", 1.0, 0.3333, 0.1282], ["Ga", 0.1667, 0.6667, 0.1712], ["Ga", 0.3333, 1.0, 0.1712], ["Ga", 0.1667, 0.1667, 0.1712], ["Ga", 0.3333, 0.5, 0.1712], ["Ga", 0.5, 0.8333, 0.1712], ["Ga", 0.5, 0.3333, 0.1712], ["Ga", 0.6667, 0.6667, 0.1712], ["Ga", 0.8333, 1.0, 0.1712], ["Ga", 0.6667, 0.1667, 0.1712], ["Ga", 0.8333, 0.5, 0.1712], ["Ga", 0.0, 0.8333, 0.1712], ["Ga", 1.0, 0.3333, 0.1712], ["N", 0.0, 0.5, 0.1853], ["N", 0.1667, 0.8333, 0.1853], ["N", 0.0, 0.0, 0.1853], ["N", 0.1667, 0.3333, 0.1853], ["N", 0.3333, 0.6667, 0.1853], ["N", 0.3333, 0.1667, 0.1853], ["N", 0.5, 0.5, 0.1853], ["N", 0.6667, 0.8333, 0.1853], ["N", 0.5, 0.0, 0.1853], ["N", 0.6667, 0.3333, 0.1853], ["N", 0.8333, 0.6667, 0.1853], ["N", 0.8333, 0.1667, 0.1853], ["Ga", 0.0, 0.5, 0.2283], ["Ga", 0.1667, 0.8333, 0.2283], ["Ga", 0.0, 0.0, 0.2283], ["Ga", 0.1667, 0.3333, 0.2283], ["Ga", 0.3333, 0.6667, 0.2283], ["Ga", 0.3333, 0.1667, 0.2283], ["Ga", 0.5, 0.5, 0.2283], ["Ga", 0.6667, 0.8333, 0.2283], ["Ga", 0.5, 0.0, 0.2283], ["Ga", 0.6667, 0.3333, 0.2283], ["Ga", 0.8333, 0.6667, 0.2283], ["Ga", 0.8333, 0.1667, 0.2283], ["N", 0.1667, 0.6667, 0.2423], ["N", 0.3333, 1.0, 0.2423], ["N", 0.1667, 0.1667, 0.2423], ["N", 0.3333, 0.5, 0.2423], ["N", 0.5, 0.8333, 0.2423], ["N", 0.5, 0.3333, 0.2423], ["N", 0.6667, 0.6667, 0.2423], ["N", 0.8333, 1.0, 0.2423], ["N", 0.6667, 0.1667, 0.2423], ["N", 0.8333, 0.5, 0.2423], ["N", 0.0, 0.8333, 0.2423], ["N", 1.0, 0.3333, 0.2423], ["H", 0.3333, 1.0, 0.2648], ["H", 0.1667, 0.1667, 0.2648], ["H", 0.3333, 0.5, 0.2648], ["H", 0.5, 0.8333, 0.2648], ["H", 0.6667, 0.6667, 0.2648], ["H", 0.6667, 0.1667, 0.2648], ["H", 0.8333, 0.5, 0.2648], ["H", 0.0, 0.8333, 0.2648], ["H", 1.0, 0.3333, 0.2648], ["O", 0.1399, 0.2678, 0.7562], ["Be", 0.4596, 0.3867, 0.6701], ["O", 0.3778, 0.1543, 0.959], ["O", 0.0457, 0.2611, 0.8788], ["Be", 0.554, 0.412, 0.7695], ["Be", 0.2753, 0.3691, 0.9432], ["Be", 0.3111, 0.3595, 0.8336], ["O", 0.4021, 0.8492, 0.8916], ["O", 0.0939, 0.9352, 0.716], ["Al", 0.9334, 0.9034, 0.8961], ["O", 0.0057, 0.1754, 0.7026], ["O", 0.2871, 0.542, 0.8969], ["O", 0.6432, 0.4146, 0.7976], ["Be", 0.5625, 0.985, 0.8844], ["O", 0.8371, 0.8499, 0.7048], ["O", 0.3282, 0.9717, 0.7435], ["Al", 0.1489, 0.1862, 0.8865], ["O", 0.1548, 0.3644, 0.96], ["Be", 0.5667, 0.8774, 0.9464], ["O", 0.2639, 0.4847, 0.8435], ["Be", 0.8009, 0.4636, 0.7912], ["O", 0.6992, 0.8915, 0.9617], ["O", 0.9147, 0.038, 0.913], ["Be", 0.3152, 0.1716, 0.9303], ["O", 0.662, 0.2946, 0.9544], ["Be", 0.9263, 0.5031, 0.7283], ["O", 0.9745, 0.7914, 0.9165], ["Be", 0.4707, 0.7167, 0.7689], ["Al", 0.0816, 0.0617, 0.6943], ["Al", 0.3741, 0.1552, 0.8685], ["Be", 0.8461, 0.8378, 0.6685], ["O", 0.7343, 0.0385, 0.7083], ["Al", 0.9311, 0.7866, 0.7257], ["O", 0.005, 0.8709, 0.8208], ["O", 0.1602, 0.0256, 0.7716], ["Al", 0.8554, 0.162, 0.8906], ["Al", 0.607, 0.4255, 0.836], ["O", 0.0403, 0.5253, 0.8714], ["O", 0.1415, 0.8305, 0.9633], ["O", 0.3347, 0.7719, 0.7073], ["O", 0.4626, 0.1682, 0.7043], ["O", 0.8989, 0.7936, 0.7632], ["O", 0.901, 0.1659, 0.9665], ["O", 0.0944, 0.5614, 0.735], ["O", 0.8506, 0.5252, 0.9146], ["Al", 0.0994, 0.3253, 0.7907], ["O", 0.7193, 0.7039, 0.8122], ["O", 0.9766, 0.2607, 0.8175], ["O", 0.195, 0.3618, 0.6553], ["Be", 0.3979, 0.264, 0.7157], ["O", 0.24, 0.7202, 0.8346], ["Be", 0.4878, 0.1684, 0.6711], ["O", 0.1588, 0.693, 0.9166], ["Be", 0.1815, 0.7335, 0.9489], ["O", 0.6567, 0.2956, 0.6571], ["O", 0.5684, 0.697, 0.7014], ["O", 0.6175, 0.5589, 0.7546], ["Be", 0.9936, 0.3158, 0.9508], ["O", 0.933, 0.6408, 0.7095], ["Al", 0.5002, 0.5516, 0.7262], ["Be", 0.5851, 0.1347, 0.781], ["O", 0.8309, 0.347, 0.7103], ["O", 0.7036, 0.9831, 0.8829], ["Be", 0.664, 0.5755, 0.8879], ["Al", 0.8722, 0.0124, 0.95], ["Al", 0.514, 0.1336, 0.9351], ["O", 0.5022, 0.5034, 0.8941], ["O", 0.8464, 0.198, 0.6591], ["Al", 0.1382, 0.443, 0.8734], ["O", 0.9568, 0.5007, 0.6575], ["Al", 0.0083, 0.649, 0.8964], ["Be", 0.5858, 0.6744, 0.6691], ["O", 0.7315, 0.5633, 0.8584], ["O", 0.8985, 0.2856, 0.9202], ["Be", 0.4644, 0.0868, 0.7306], ["Al", 0.3444, 0.8733, 0.857], ["Al", 0.067, 0.5943, 0.7712], ["O", 0.2908, 0.2547, 0.8612], ["Be", 0.1837, 0.3159, 0.6913], ["Be", 0.0025, 0.8252, 0.9526], ["O", 0.323, 0.6639, 0.6542], ["O", 0.7094, 0.6586, 0.9182], ["Al", 0.3128, 0.8911, 0.7776], ["Al", 0.9866, 0.665, 0.6725], ["Be", 0.013, 0.2202, 0.7372], ["Al", 0.8489, 0.74, 0.8403], ["O", 0.2914, 0.694, 0.9587], ["O", 0.8997, 0.2226, 0.7542], ["Al", 0.6874, 0.8613, 0.7182], ["Be", 0.2597, 0.5134, 0.6679], ["O", 0.6026, 0.1381, 0.7483], ["Al", 0.3271, 0.8178, 0.6724], ["Al", 0.5355, 0.5994, 0.9278], ["Be", 0.5627, 0.6484, 0.8244], ["Al", 0.8282, 0.3831, 0.9358], ["O", 0.9011, 0.4836, 0.8188], ["O", 0.4375, 0.4757, 0.9558], ["O", 0.4447, 0.0354, 0.7972], ["O", 0.5132, 0.5287, 0.6533], ["O", 0.8662, 0.7068, 0.6562], ["Al", 0.7629, 0.1889, 0.7322], ["Be", 0.0414, 0.872, 0.7871], ["Al", 0.8463, 0.2902, 0.8265], ["O", 0.2366, 0.4733, 0.7001], ["Be", 0.6805, 0.8481, 0.8684], ["O", 0.5022, 0.7397, 0.928], ["Be", 0.8611, 0.1213, 0.6866], ["O", 0.2402, 0.2129, 0.7017], ["Be", 0.1085, 0.9271, 0.8493], ["O", 0.4506, 0.9899, 0.658], ["O", 0.5201, 0.0015, 0.8507], ["Al", 0.7209, 0.7224, 0.7738], ["O", 0.2727, 0.9838, 0.852], ["O", 0.7954, 0.2489, 0.8633], ["O", 0.6992, 0.8151, 0.6549], ["O", 0.4679, 0.6514, 0.8004], ["O", 0.0085, 0.7306, 0.8608], ["O", 0.1449, 0.5103, 0.7916], ["O", 0.3848, 0.1317, 0.9066], ["O", 0.0833, 0.0107, 0.8759], ["O", 0.9597, 0.4382, 0.963], ["Be", 0.8315, 0.6466, 0.9306], ["Al", 0.2653, 0.6104, 0.7241], ["Be", 0.5505, 0.0812, 0.823], ["O", 0.4023, 0.2352, 0.6549], ["O", 0.241, 0.2956, 0.8043], ["O", 0.5161, 0.9877, 0.9554], ["O", 0.4157, 0.2882, 0.7551], ["Be", 0.1977, 0.9819, 0.742], ["O", 0.8678, 0.6778, 0.9632], ["Al", 0.249, 0.2114, 0.7725], ["O", 0.8106, 0.8281, 0.8681], ["O", 0.9861, 0.9577, 0.9632], ["O", 0.4817, 0.417, 0.7031], ["Al", 0.0477, 0.6169, 0.8395], ["O", 0.5469, 0.7201, 0.8554], ["O", 0.6881, 0.1924, 0.8071], ["Al", 0.3281, 0.7012, 0.9165], ["O", 0.2333, 0.2437, 0.9217], ["O", 0.3572, 0.7624, 0.7778], ["Al", 0.819, 0.3374, 0.6722], ["O", 0.5524, 0.2641, 0.8557], ["O", 0.4785, 0.4749, 0.8357], ["O", 0.1575, 0.7911, 0.6585], ["Be", 0.6508, 0.2192, 0.8736], ["Al", 0.4183, 0.5533, 0.8682], ["O", 0.9916, 0.9892, 0.6599], ["O", 0.883, 0.504, 0.7627], ["O", 0.1234, 0.7724, 0.782], ["O", 0.645, 0.8148, 0.756], ["O", 0.6107, 0.1351, 0.9029], ["Al", 0.3051, 0.6334, 0.8094], ["O", 0.3882, 0.5924, 0.7457]]}, "definitions": "The barrier for holes is the channel's valence edge less the insulator's, and that for electrons is the insulator's conduction edge less the channel's. By our own rule, the glass's valence edge passes over one filled level for every 20 anions, which in oxides usually puts it 0.2 to 0.7 eV under the highest, and with nitrogen can put it further. Its conduction edge passes over up to as many empty levels that are spread over fewer than ten atoms.", "run_times": ["r²SCAN and HSE06 on the channel's crystal (4 atoms): 11 s on 16 vCPUs (Intel Xeon).", "melt, quench and vibrations of the glass with PET-MAD, 6 runs (135 atoms): 2,128 to 3,064 s each on 4 vCPUs (AMD EPYC).", "r²SCAN relaxation of the glass in the DFT code, 6 runs (135 atoms): 170 to 282 s each on 16 vCPUs (AMD EPYC, Intel Xeon).", "levels of the glass in the DFT code, once with HSE06 and twice with dielectric-dependent PBE0, 6 runs (135 atoms): 142 to 281 s each on 16 vCPUs (AMD EPYC, Intel Xeon).", "melt and quench of the insulator on the channel with PET-MAD, 10 runs (321 atoms): 1,097 to 2,917 s each on 16 vCPUs (AMD EPYC, Intel Xeon).", "r²SCAN relaxation of the stack in the DFT code, 10 runs (411 atoms): 335 to 774 s each on 16 vCPUs (AMD EPYC, Intel Xeon)."]}